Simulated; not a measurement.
{"formula": "LaCe3O4Br4", "space_group": "Amm2", "property": "effective masses", "method": {"name": "r²SCAN+rVV10 without spin–orbit coupling or phonons, as the bare bands' conductivity masses, averaged over each edge's carriers at 300 K", "program": "The DFT code and BoltzTraP2 26.3.1", "known_error": "We have no test on magnets or on bands as narrow as its holes', whose masses depend strongly on the functional, and whose real carriers often hop as small polarons."}, "notes": ["A carrier's mass is the harmonic mean over directions.", "The distance to the next band is the least at one k-point, among the states within 0.1 eV of the edge.", "A density-of-states mass is that of one band with both spins which would hold as many carriers.", "The moments are held in their order, which a real crystal may have lost at 300 K. Another order, even of nearly the same energy, can halve or double a heavy mass.", "Values are capped at 50 mₑ. A heavier mass is only rough, and the interpolation's noise can make it far too light.", "Coordinates of k are in the reciprocal axes of the conventional cell.", "The remaining notes are on the crystal's structure and ground state.", "r²SCAN leaves the 4f electron of trivalent Ce at the Fermi level, which can make an insulator a metal. A partly filled 4f shell has several states in r²SCAN, and a calculation can end in one that is up to 0.1 eV per atom above the lowest.", "Beside the open 4f shell of trivalent Ce, Eu or Yb, the gap in r²SCAN+rVV10 usually opens at the 4f levels, and was 4 to 8 times too narrow in our tests on five oxides.", "r²SCAN+rVV10 can choose the wrong magnetic order, or give one to a crystal that really has none."], "caution": "Some of these results are doubtful; see the notes after them.", "structure": {"cell": {"a": 4.099, "b": 8.223, "c": 14.813}, "sites": [["La", "2a", 0, 0, 0], ["Ce", "2a", 0, 0, 0.4961], ["Ce", "4e", 0.5, 0.2492, 0.8378], ["O", "2b", 0.5, 0, 0.4156], ["O", "2b", 0.5, 0, 0.9172], ["O", "4d", 0, 0.2489, 0.418], ["Br", "2a", 0, 0, 0.2365], ["Br", "2a", 0, 0, 0.7379], ["Br", "4e", 0.5, 0.2465, 0.5983]], "relaxed_in": "r²SCAN+rVV10", "starting_structure": "a guess, made by putting other elements into another crystal's structure, and relaxing or resizing it with learned potentials"}, "values": {"electron_mass_mₑ": 2.2, "electron_masses_by_direction_mₑ": {"along a": 1.6, "along b": 1.8, "along c": 6.7}, "electron_density_of_states_mass_mₑ": 1.4, "effective_density_of_conduction_states_at_300_K_per_cm3": 4e+19, "conduction_bottom_at": "Γ", "distance_to_the_next_conduction_band_of_its_spin_eV": 0.12, "distance_to_the_conduction_bottom_of_the_other_spin_eV": 0.51, "hole_mass_mₑ": "over 50", "hole_masses_by_direction_mₑ": {"along b": 24, "along a": "over 50", "along c": "over 50"}, "hole_density_of_states_mass_mₑ": 14, "effective_density_of_valence_states_at_300_K_per_cm3": 1.4e+21, "valence_top_at": "zone-boundary point k = (0, 0, 1)", "distance_to_the_next_valence_band_of_its_spin_eV": 0.0, "distance_to_the_valence_top_of_the_other_spin_eV": 2.96}, "ground_state": {"method": "r²SCAN+rVV10", "program": "dft", "energy_above_hull_meV_per_atom": 0, "magnetic_order": "ferromagnetic", "kind_of_order_is_decided_in_this_method": false}, "notes_on_the_results": {"notes": ["The valence band comes within 0.02 eV of its top at Γ too.", "Holes, whose edge lies at the zone-boundary point k = (0, 0, 1): 23.6 mₑ along b, 83 along a and 1400 along c, with a harmonic mean of 54. Their band comes within 0.02 eV of that edge at Γ, where the gap counts as direct. Their density-of-states mass, that of one band with both spins which would hold as many carriers as all their valleys do, is 14.4 mₑ. At the edge's own wavevector, the next band of its spin lies 0.09 eV lower. Among the states within 0.1 eV of the edge, that vertical distance falls to zero. The other spin's edge lies about 2.96 eV lower.", "The gap of these bands, 0.58 eV, is well under HSE06's, 3.30, so their edges may be other states than the real ones, or have other shapes.", "The conduction band may be cerium's 4f, which r²SCAN misplaces.", "The remaining notes are on the crystal's structure and ground state.", "The crystal's strongest bonds, judged by their lengths, formed layers before its relaxation, and now form a three-dimensional network.", "The magnetic order is undecided, since the lowest states are too close to rank with confidence."]}, "run_times": {"this_property": ["r²SCAN+rVV10 single point with band energies, 5 runs (12 atoms, 168 k-points, spin-polarised): from 3.8 min (bands at 31 k-points) to 5.2 min (bands at 320 k-points) on 16 vCPUs (Intel Xeon), summing to 22 min.", "BoltzTraP2, band interpolation and Boltzmann transport (12 atoms, 10 bands, 168 irreducible k-points): 5 s on 4 vCPUs (AMD EPYC).", "Together these used 5.9 vCPU-hours."]}}